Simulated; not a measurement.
{"formula": "SnO2", "space_group": "P4_2/mnm", "property": "a dopant's or impurity's charge states, levels and formation energy", "of": {"defect": "Br on O's site"}, "series": ["Guests on O's site in SnO2 (P4_2/mnm)", "Br on O's site in different crystals"], "results": {"r²SCAN": {"method": {"name": "r²SCAN supercell at one k-point, searched from several starting structures in PBEsol, corrected for its size, and set against HSE06's band edges, with the energies of the states that are stable or nearly so from a larger supercell of 144 atoms", "program": "VASP 6.6.1 for the supercells and the alignment of the band edges, and our DFT code for the host's permittivities, gap in HSE06 and competing phases, with our own scripts for the search, the relaxations and the size correction", "known_error": "As it's run here, 16 levels of single donors were 0.12 eV from measured ones on average, or 39% of their mean depth. It gave no value for 4 more, which may be the harder ones. The tests of the method as it's run here weren't blind: the calculation, and our rules for which values count, were refined after results on those cases had been seen, though nothing was fitted to them. With earlier builds and no larger supercell, a blind test missed our pass mark on 20 donors, whose depths were 0.15 eV from measured ones on average (75% of the mean depth). Formation energies were checked only for 8 interstitial 3d metals in Si, and were 0.43 eV (16%) from measured ones on average, and mostly too low.", "formation_energies": "They are VASP's, all lowered by 0.16 eV, which is our DFT code's difference from it on single points at a charge of +1, each with its own elements. That is because VASP's PAW files here are lighter."}, "values": {"host_band_gap_in_HSE06_eV": 2.85, "stable_charges": [1, 0], "further_charges_may_be_stable": true, "transition_levels": [{"charges": "+1/0", "rests_on": "a hydrogen-like model with r²SCAN's band mass", "above_valence_band_eV": 2.83, "below_conduction_band_eV": 0.02, "kind": "shallow donor"}], "formation_energy_with_fermi_level_at_valence_band_top_eV": {"+1": 1.24, "0": 4.07}, "formation_energy_with_fermi_level_in_mid_gap_eV": 2.67, "growth_for_these_energies": {"favours_the_defect": "most", "chemical_potentials_from_elements_at_0_K_eV": {"Br": -1.25, "O": -2.81}, "in_equilibrium_with": ["solid SnBr₂ from the Materials Project"]}}, "bader_charges": {"method": "Bader's partition of r²SCAN's density in our DFT code, on VASP's structures and spins, in units of e. They are usually much smaller than formal charges.", "by_the_cell's_charge": {"+1": {"guest": -0.46, "atom_that_it_replaces": -1.31, "nearest_neighbours": [{"element": "Sn", "count": 3, "mean_charge": 2.55, "in_the_perfect_crystal": 2.63}, {"element": "O", "count": 5, "mean_charge": -1.3, "in_the_perfect_crystal": -1.31}]}}}, "second_code": {"method": "Our DFT code repeated the stable states in r²SCAN as single points on VASP's structures and spins, with its own PAW files and its own energies of the elements. It then searched each for a lower electronic state, with the spin free and the atoms held. The structures, the band edges, any change in a larger supercell and any hydrogen-like estimate are taken from the first calculation, so those aren't checked.", "formation_energy_from_the_elements_in_mid_gap": {"VASP_eV": 4.39, "dft_eV": 4.23, "difference_as_percent": -3.6}, "search_by_charge": {"+1": "It found no state more than 0.05 eV lower."}}}, "HSE06": {"method": {"name": "HSE06 supercell at one k-point, with the atoms relaxed from where r²SCAN left them after a search in PBEsol, and corrected for its size, with r²SCAN's changes of energy in a larger supercell of 144 atoms", "program": "Our DFT code, after the semilocal runs in VASP 6.6.1, with our own scripts for the search, the relaxations and the size correction", "known_error": "As it's run here, 19 levels of single donors were 0.10 eV from measured ones on average, or 32% of their mean depth. It gave no value for 1 more, which may be the harder ones. The tests of the method as it's run here weren't blind: the calculation, and our rules for which values count, were refined after results on those cases had been seen, though nothing was fitted to them. With an earlier build of VASP, no larger supercell and the atoms held, a blind test missed our pass mark on 20 donors, whose depths were 0.13 eV from measured ones on average (59% of the mean depth)."}, "values": {"host_band_gap_eV": 2.86, "stable_charges": [1, 0], "further_charges_may_be_stable": true, "transition_levels": [{"charges": "+1/0", "rests_on": "a hydrogen-like model with r²SCAN's band mass", "above_valence_band_eV": 2.84, "below_conduction_band_eV": 0.03, "kind": "shallow donor"}]}}, "DD-RSH-CAM": {"method": {"name": "DD-RSH-CAM supercell at one k-point, with the atoms relaxed from where r²SCAN left them after a search in PBEsol, and corrected for its size, with r²SCAN's changes of energy in a larger supercell of 144 atoms", "program": "Our DFT code, after the semilocal runs in VASP 6.6.1, with our own scripts for the search, the relaxations and the size correction", "known_error": "As it's run here, 20 levels of single donors were 0.15 eV from measured ones on average, or 50% of their mean depth, and mostly too deep. The tests of the method as it's run here weren't blind: the calculation, and our rules for which values count, were refined after results on those cases had been seen, though nothing was fitted to them. With an earlier build of VASP, no larger supercell and the atoms held, a blind test missed our pass mark on 17 donors, whose depths were 0.19 eV from measured ones on average (79% of the mean depth)."}, "values": {"host_band_gap_eV": 4.14, "stable_charges": [1, 0], "further_charges_may_be_stable": true, "transition_levels": [{"charges": "+1/0", "rests_on": "a hydrogen-like model with r²SCAN's band mass", "above_valence_band_eV": 4.12, "below_conduction_band_eV": 0.03, "kind": "shallow donor"}]}}}, "agreement": "The functionals r²SCAN, HSE06 and DD-RSH-CAM agree that this defect can turn positive (a donor level), and that it is stable at a charge of +1 and 0. A level counts here however deep it is, and needn't dope the crystal. Further charges may be stable in each. The one level that can be compared is (+1/0): r²SCAN, HSE06 and DD-RSH-CAM make it shallow by the same hydrogen-like model, and differ by 1% of the gap. These results aren't independent: the hybrids start from r²SCAN's structures and spins, or from each other's, and try no other charge, and r²SCAN takes HSE06's band edges.", "formation_energy_from_the_elements_in_mid_gap": {"about": "The guest comes from its element at 0 K, and any atom that it replaces returns to its own, so no compound limits their chemical potentials. The Fermi level is in the middle of HSE06's gap, and each method has its own lowest charge there. The elements have r²SCAN's structures and magnetic orders in each method, but for weak moments and moves worth under 0.05 eV, and any change that r²SCAN found in a larger supercell is added in each. Unless it's noted otherwise, the r²SCAN and rev-vdW-DF2 values are VASP's, shifted by our DFT code's difference from it on single points in r²SCAN. The HSE06 value comes from the same code and supercells as its levels, with no dispersion forces. The rev-vdW-DF2 value comes from single points in VASP on r²SCAN's structures and spins, at each charge within 0.5 eV of the lowest in r²SCAN. HSE06's and rev-vdW-DF2's formation energies haven't been checked against measurements.", "r²SCAN": {"program": "VASP, shifted towards our DFT code", "charge": 1, "energy_eV": 4.23}, "HSE06": {"program": "our DFT code", "charge": 1, "energy_eV": 4.0, "by_charge_with_fermi_level_at_valence_band_top_eV": {"+1": 2.57}}, "rev-vdW-DF2": {"program": "VASP, shifted towards our DFT code", "charge": 1, "energy_eV": 4.24}, "agreement": {"on_the_sign": "they agree", "spread_eV": 0.24, "spread_as_percent_of_the_mean_size": 6}}, "explaining_quantities": {"about": "These are for the first supercell, and the charges that came out stable, except those whose energy is only an estimate. Each functional relaxes from the last one's structure, and stops once it's predicted to gain under 8 meV more (16 in r²SCAN, after its first step), so distances may be a few hundredths of an Å off its own minimum, or still the last one's. One k-point can split bonds that should be equal, by as much as 6% for a soft centre in a narrow gap, and so a splitting of that size doesn't show a real distortion. A guest's move off its site may be false too. Orbitals are Kohn–Sham ones at the supercell's one k-point, which misses the band edges, and count from that functional's own valence-band top with no correction for the cell's charge, so they aren't transition levels. The nearest atoms needn't all be bonded.", "host_band_edges_on_r²SCAN's_structure_with_the_mean_potentials_aligned": {"r²SCAN": {"valence_band_top_eV": 0.0, "conduction_band_bottom_eV": 1.8}, "HSE06": {"valence_band_top_eV": -0.92, "conduction_band_bottom_eV": 1.93}}, "host_static_permittivity_in_r²SCAN_principal_values": [9.6, 12.0, 12.0], "r²SCAN": {"moments_and_shares": "within VASP's atomic spheres", "nearest_atoms_of_the_replaced_atom_Å": {"Sn": [2.06, 2.07, 2.07]}, "by_charge": {"+1": {"nearest_atoms_Å": {"Sn": [2.42, 2.48, 2.48], "O": [2.79, 2.79, 2.79, 2.79, 2.82, 2.97]}, "guest_off_its_site_Å": 0.48, "largest_move_of_a_host_atom_Å": 0.42, "the_cell's_moment_μB": 0, "highest_filled_orbital": {"eV": -0.2, "percent_on_the_guest": 3}, "lowest_empty_orbital": {"eV": 2.73, "percent_on_the_guest": 1}}}}, "HSE06": {"moments_and_shares": "Hirshfeld's and Voronoi's, in our DFT code", "nearest_atoms_of_the_replaced_atom_Å": {"Sn": [2.06, 2.06, 2.06]}, "by_charge": {"+1": {"nearest_atoms_Å": {"Sn": [2.42, 2.48, 2.48], "O": [2.78, 2.78, 2.79, 2.79, 2.83, 2.96]}, "guest_off_its_site_Å": 0.48, "largest_move_of_a_host_atom_Å": 0.42, "the_cell's_moment_μB": 0, "highest_filled_orbital": {"eV": -0.18, "percent_on_the_guest": 6}, "lowest_empty_orbital": {"eV": 3.83, "percent_on_the_guest": 1}}}}, "DD-RSH-CAM": {"moments_and_shares": "Hirshfeld's and Voronoi's, in our DFT code", "nearest_atoms_of_the_replaced_atom_Å": {"Sn": [2.06, 2.06, 2.07]}, "by_charge": {"+1": {"nearest_atoms_Å": {"Sn": [2.43, 2.47, 2.47], "O": [2.79, 2.79, 2.79, 2.79, 2.8, 2.98]}, "guest_off_its_site_Å": 0.45, "largest_move_of_a_host_atom_Å": 0.43, "the_cell's_moment_μB": 0, "highest_filled_orbital": {"eV": -0.12, "percent_on_the_guest": 18}, "lowest_empty_orbital": {"eV": 5.17, "percent_on_the_guest": 1}}}}}, "structure": {"host": {"relaxed_in": "r²SCAN", "relaxed_by": "our DFT code", "cell": {"a": 4.759, "c": 3.201}, "sites": [["Sn", "2a", 0, 0, 0], ["O", "4f", 0.3059, 0.3059, 0]], "starting_structure": "a measured one from the Crystallography Open Database"}, "defect_in_r²SCAN": {"supercell_vectors_Å": [[9.519, 0.0, 0.0], [0.0, 9.519, 0.0], [0.0, 0.0, 9.603]], "the_16_nearest_atoms_from_the_guest_by_charge_Å": {"+1": [["Sn", -1.25, -2.07, 0.0], ["Sn", 1.55, 0.85, 1.75], ["Sn", 1.55, 0.85, -1.75], ["O", 0.01, 2.27, 1.63], ["O", -2.1, -0.94, 1.58], ["O", 0.01, 2.27, -1.63], ["O", -2.1, -0.94, -1.58], ["O", 2.33, 1.59, 0.0], ["O", -2.5, 1.6, 0.0], ["O", -0.14, -2.68, -1.6], ["O", -0.14, -2.68, 1.6], ["O", 0.41, -0.21, -3.15], ["O", 0.41, -0.21, 3.15], ["Sn", -1.05, 3.09, 0.0], ["O", 2.79, -0.76, 1.6], ["O", 2.79, -0.76, -1.6]]}}}, "notes": {"on all the methods": ["Charges from +1 to −1 were calculated, in a supercell of 72 atoms whose images lie 9.5 Å apart. There, at one mean-value k-point, away from Γ, VASP relaxed 14 defect structures with PBEsol, and then, with r²SCAN, the best at each charge that the defect held. A relaxation stops, often at its first step in the second functional, once it is predicted to gain under 4 meV more in the first or 8 meV in the second (16 after its first step), and that gain is counted. One that runs out of steps may have up to 50 meV left. The size correction (after Kumagai and Oba) uses a static permittivity of 9.6 to 12.0 by axis. Of the structures in PBEsol, 4 began from random distortions, at a charge of +1. Where PBEsol left other forms near the best there, the lowest few were relaxed in r²SCAN too. That stage found no clearly lower state that is counted.", "At a charge of −1 the extra electrons spread widely from each of the search's usual starting structures that settled in PBEsol, whose conduction band lies too low. So four distorted starting structures were relaxed again at a k-point where that band lies 1.65 eV higher. None gave a settled structure with those electrons localised in the gap. A DX centre isn't ruled out.", "Only the nearest neighbours are listed, so longer bonds may be left out.", "Every value leaves out spin–orbit coupling, which in r²SCAN hardly changes the host's gap.", "The host was relaxed with its symmetry kept. On a coarser k-mesh that both codes took, VASP's gap with the supercell's PAW files differs from our DFT code's in HSE06 by −0.016 eV (−0.5%), and in DD-RSH-CAM by −0.038 eV (−0.9%).", "DD-RSH-CAM's share of exact exchange comes from the electronic permittivity in r²SCAN, and wasn't made self-consistent. Fitted to the screening in the random-phase approximation on r²SCAN's bands, its inverse range is 1.46 Å⁻¹.", "The search can still miss a lower structure. In 91 settled defects of a random sample, twelve further random starting structures at each charge that they held lowered the least energy at some Fermi level by over 0.1 eV in 11, in r²SCAN's first supercell. The median of those falls was 0.4 eV (17% of the gap), and the largest 1.9 eV. Counting unstable charges too, 27 of 424 states fell by over 0.1 eV. This record's values include no such further random structures.", "To scale any error here, 0.1 eV is 3.5% of this crystal's gap in HSE06. The tests and other runs of ours that the methods' notes cite mostly used earlier builds of the programs."], "on r²SCAN": ["Aligned by the mean electrostatic potential, HSE06's valence-band top lies 0.92 eV below r²SCAN's, and its conduction-band bottom 0.13 eV above r²SCAN's, whose gap is 1.80 eV with the supercell's settings. Unless it is said below, a deep level stays put while those edges move, so its depth changes by that edge's shift.", "With r²SCAN, VASP also relaxed the states that are stable or nearly so in a larger supercell, of 144 atoms whose images lie 13.5 Å apart, and corrected them likewise. That changed their energies by −0.05 eV at +1. The results include those changes, while the structures are the first cell's. Any other charge takes the change of the nearest one that was repeated. Counting from the valence-band top, the first cell alone gave (+1/0) shallow, about 0.025 eV from the conduction-band bottom by a hydrogen-like model.", "The level (+1/0) is shallow: no deeper state of its electron was found by a search that began in PBEsol, and a hydrogen-like model with a calculated band mass of 0.22 free-electron masses binds it by roughly 0.025 eV.", "At a charge of +1, it has 3 Sn at 2.42 to 2.48 Å and 5 O at 2.79 to 2.82 Å, where O had 3 Sn at 2.06 Å and 5 O at 2.61 to 2.92 Å, and lies 0.5 Å off the site.", "Br₂ and O₂ are taken as no richer than at 1000 K and 1 bar, and all else is at 0 K.", "The supercell's shape and volume were held, and the strain around this Br reaches its images, so the formation energies may be too high or too low.", "HSE06 often makes so wide a gap too narrow, by a few tenths of an eV or, in the widest, by over 2 eV, so levels may lie further from one edge or both than is given, and one just inside the true gap may be missed. The edges' error also passes into the formation energies of charged states, and of those with a shallow or localised carrier.", "The chemical potentials rest on energies at 0 K in r²SCAN, by our DFT code, of the elements, the host and any competing phases, each relaxed within its symmetry and searched for lower magnetic states in small cells. Those phases were picked from lists of known and predicted crystals by earlier calculations and learned potentials' estimates, so one may have been missed. Unmeasured cells that seem to be only the host with a little of the guest weren't counted.", "The formation energy depends only on the difference between the two chemical potentials, and other pairs may give the same."], "on HSE06": ["Our DFT code then relaxed the perfect cell and two of the defect's structures in HSE06, on the same lattice. The perfect cell's atoms hardly moved. The valence-band top and the gap of 2.86 eV are HSE06's by our DFT code for the crystal's own cell, whose atoms were relaxed likewise, but on a k-mesh and with its symmetry kept. That widened the gap by 0.01 eV.", "At each structure's end our DFT code searched for a lower electronic state, with the net spin free. The atoms were held in that search, so it can miss a state that is lower only once they have moved. For the states that count it found none more than 0.03 eV lower.", "With r²SCAN, VASP also relaxed the states that are stable or nearly so in a larger supercell, of 144 atoms whose images lie 13.5 Å apart, and corrected them likewise. That changed their energies by −0.05 eV at +1. HSE06 wasn't run in that cell, and its energies at those charges are given the same changes. Any other charge takes the change of the nearest one that was repeated.", "As the Fermi level rises through the gap, the defect's charge goes from +1 to 0. (+1/0) is shallow: no deeper state of its electron was found, and a hydrogen-like model with a calculated band mass of 0.22 free-electron masses binds it by roughly 0.025 eV. No negative state was found to be stable in the gap.", "Counting from the valence-band top, the study from r²SCAN's energies, in HSE06's gap of 2.85 eV on r²SCAN's structure, has (+1/0) shallow, about 0.025 eV from the conduction-band bottom by a hydrogen-like model.", "At a charge of +1, it has 3 Sn at 2.42 to 2.48 Å and 5 O at 2.78 to 2.83 Å, where O had 3 Sn at 2.06 Å and 5 O at 2.61 to 2.92 Å, and lies 0.5 Å off the site.", "In HSE06 some of the charge is in a band at a charge of 0, so that state is left out.", "The defect's own relaxation in HSE06 gained 0.01 eV at +1.", "These further numbers aren't settled. A state at a charge of 0 isn't counted, since some of the charge is in a band. If it is counted, then by HSE06's own states, at +1 and 0, (+1/0) lies 0.70 eV inside the conduction band. The energy of so spread an electron depends on the cell. At its one k-point, the perfect crystal's lowest empty level lies 1.00 eV above the conduction-band bottom, and the electron gains up to 0.15 eV by exchange with itself.", "A shallow level's depth isn't the hybrid's own, since the model takes the mass and permittivity that the study in r²SCAN used. HSE06 often makes so wide a gap too narrow, by a few tenths of an eV or, in the widest, by over 2 eV, so levels may lie further from one edge or both than is given, and one just inside the true gap may be missed."], "on DD-RSH-CAM": ["Our DFT code then relaxed the perfect cell and two of the defect's structures in DD-RSH-CAM, on the same lattice. The perfect cell's atoms moved by up to 0.01 Å, which gained 0.02 eV, and the defect's structures were given the same moves beforehand. The valence-band top and the gap of 4.14 eV are DD-RSH-CAM's by our DFT code for the crystal's own cell, whose atoms were relaxed likewise, but on a k-mesh and with its symmetry kept. That widened the gap by 0.02 eV. DD-RSH-CAM's share of exact exchange falls from 100% at short range to 24% at long range, which is the inverse of the crystal's electronic permittivity, and is half way between at 0.3 Å.", "At each structure's end our DFT code searched for a lower electronic state, with the net spin free. The atoms were held in that search, so it can miss a state that is lower only once they have moved. For the states that count it found none more than 0.03 eV lower.", "With r²SCAN, VASP also relaxed the states that are stable or nearly so in a larger supercell, of 144 atoms whose images lie 13.5 Å apart, and corrected them likewise. That changed their energies by −0.05 eV at +1. DD-RSH-CAM wasn't run in that cell, and its energies at those charges are given the same changes. Any other charge takes the change of the nearest one that was repeated.", "As the Fermi level rises through the gap, the defect's charge goes from +1 to 0. (+1/0) is shallow: no deeper state of its electron was found, and a hydrogen-like model with a calculated band mass of 0.22 free-electron masses binds it by roughly 0.025 eV. No negative state was found to be stable in the gap.", "Counting from the valence-band top, the study from r²SCAN's energies, in HSE06's gap of 2.9 eV, has (+1/0) shallow, about 0.025 eV from the conduction-band bottom by a hydrogen-like model.", "At a charge of +1, it has 3 Sn at 2.43 to 2.47 Å and 5 O at 2.80 Å, where O had 3 Sn at 2.06 Å and 5 O at 2.60 to 2.92 Å, and lies 0.5 Å off the site.", "In DD-RSH-CAM some of the charge is in a band at a charge of 0, so that state is left out.", "The defect's own relaxation in DD-RSH-CAM gained 0.04 eV at +1.", "These further numbers aren't settled. A state at a charge of 0 isn't counted, since some of the charge is in a band. If it is counted, then by DD-RSH-CAM's own states, at +1 and 0, (+1/0) lies 0.44 eV inside the conduction band. The energy of so spread an electron depends on the cell. At its one k-point, the perfect crystal's lowest empty level lies 1.07 eV above the conduction-band bottom, and the electron gains up to 0.45 eV by exchange with itself.", "A shallow level's depth isn't the hybrid's own, since the model takes the mass and permittivity that the study in r²SCAN used. In our tests on oxides of Zn, Cd or main-group metals, DD-RSH-CAM's gap was usually wider than the measured one, in nine of them by 0.7 eV on average. So this gap may be too wide, and levels may lie nearer one edge or both than is given."]}, "run_times": ["HSE06 single point, with a search for lower states, in our DFT code (72 atoms): 282 s on 8 vCPUs (AMD EPYC).", "HSE06 relaxation, with a search for lower states, in our DFT code, 3 runs (72 atoms): 135 to 943 s each on 8 vCPUs (AMD EPYC, Intel Xeon).", "HSE06 band edges of the host in our DFT code (6 atoms): 7 s on 16 vCPUs (AMD EPYC).", "HSE06 relaxation of the host's own cell in our DFT code (6 atoms): 16 s on 8 vCPUs (AMD EPYC).", "HSE06 band edges of the host in our DFT code (6 atoms): 15 s on 8 vCPUs (AMD EPYC).", "DD-RSH-CAM single point, with a search for lower states, in our DFT code (72 atoms): 334 s on 8 vCPUs (AMD EPYC).", "DD-RSH-CAM relaxation, with a search for lower states, in our DFT code, 3 runs (72 atoms): 217 to 1,939 s each on 8 vCPUs (AMD EPYC, Intel Xeon).", "DD-RSH-CAM band edges of the host in our DFT code (6 atoms): 11 s on 16 vCPUs (AMD EPYC).", "DD-RSH-CAM relaxation of the host's own cell in our DFT code (6 atoms): 16 s on 8 vCPUs (AMD EPYC).", "DD-RSH-CAM band edges of the host in our DFT code (6 atoms): 15 s on 8 vCPUs (AMD EPYC).", "HSE06 single point of a reference in our DFT code, 2 runs (2 to 4 atoms): 10 to 15 s each on 8 vCPUs (AMD EPYC).", "r²SCAN single point, with a search for lower states, in our DFT code, 2 runs (72 atoms): 32 to 42 s each on 8 vCPUs (AMD EPYC).", "r²SCAN single point of a reference in our DFT code, 2 runs (2 to 4 atoms): 4 to 9 s each on 8 vCPUs (AMD EPYC, Intel Xeon)."]}